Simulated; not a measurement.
{"formula": "Sr3CoTaO7", "space_group": "Aea2", "property": "orbital make-up of the electronic states", "method": {"name": "r²SCAN+U (U = 2.3 eV on Co), with Löwdin's projections of the states", "program": "our DFT code", "known_error": "In our tests on eleven compounds of Cr to Ni, VASP's U, which acts on other orbitals than our DFT code's, gave the d states 1 to 9 points more of the valence edge, in one made the lowest empty state another band's, and moved the d states' centre up by up to 0.4 eV and the anion's p down by up to 0.6 in the five where those were compared, while another choice of orbitals often changes a share by 10 to 60% of itself."}, "notes": ["Our DFT code projects the states on free atoms' orbitals, made orthogonal by Löwdin's method, and our own script averages over energy, so counts and shares are approximate.", "A shell's centre is the mean energy of the middle 80% of its filled states, over all its element's atoms, and its marks are the means around their 10% and 90% points. Its count includes its share of the bonds, so a formally empty shell has one too.", "What a shell has below the lowest energy that is counted, as in the 2s bands of N, O and F, is left out, so its count can be short.", "Energies are from the valence-band top, and states are counted down to −12 eV. A shell may have gaps between its marks, so its centre is a mean and needn't be a level. Weight in a distant band can pull a mark far out, and the centre too.", "The U lowers the filled states of the shell that it acts on and raises the empty ones, so these figures depend on its size.", "The shares of the highest filled and the lowest empty state are means over any states that are degenerate with them. Those within 0.3 eV can differ, since a flatter band nearby can outweigh that state.", "The rest of the states lies in shells that aren't named, such as most elements' outer s, or in no orbital, as between the atoms. Most metals' empty p shells aren't projected on, so their neighbours' counts and shares take in part of that weight.", "The empty d shell of Sr is projected on for the shares, and not for the counts.", "The d shell of Sr is wide enough to take in part of the neighbours' states, so its weight in the filled states can be too high.", "These states are calculated without spin–orbit coupling, which would split Ta 5d.", "The remaining notes are on the crystal's structure and ground state.", "In our tests on oxides, the gap in r²SCAN with a U missed measured ones by 0.5 eV on average, and was about as often too wide as too narrow.", "r²SCAN+U can choose the wrong magnetic order, or give one to a crystal that really has none.", "With a U, an order of the d orbitals can distort a crystal far more than it really does."], "caution": "The crystal's structure or ground state is in some doubt; see the notes after the results.", "values": {"filled_shells": {"Co 3d": {"electrons_per_atom": 6.8, "centre_eV": -4.8, "lower_mark_eV": -6.7, "upper_mark_eV": -1.3}, "Ta 5d": {"electrons_per_atom": 2.4, "centre_eV": -5.2, "lower_mark_eV": -6.8, "upper_mark_eV": -3.4}, "O 2p": {"electrons_per_atom": 5.1, "centre_eV": -3.06, "lower_mark_eV": -5.7, "upper_mark_eV": -1.3}}, "shares_within_0.3_eV_of_the_valence_band_top_percent": {"O 2p": 70, "Co 3d": 24, "Sr 4d": 1, "the rest": 4}, "shares_within_0.3_eV_of_the_conduction_band_bottom_percent": {"Co 3d": 76, "O 2p": 15, "Ta 5d": 5, "Sr 4d": 3, "the rest": 1}, "shares_of_the_highest_filled_state_percent": {"O 2p": 73, "Co 3d": 23, "Sr 4d": 1, "the rest": 3}, "shares_of_the_lowest_empty_state_percent": {"Ta 5d": 98, "Sr 4d": 1}}, "structure": {"cell": {"a": 5.489, "b": 5.49, "c": 21.509}, "sites": [["Sr", "4a", 0, 0, 0], ["Sr", "4a", 0, 0, 0.1639], ["Sr", "4a", 0, 0, 0.3747], ["Co", "4a", 0, 0, 0.5764], ["Ta", "4a", 0, 0, 0.7765], ["O", "4a", 0, 0, 0.4832], ["O", "4a", 0, 0, 0.6883], ["O", "4a", 0, 0, 0.8723], ["O", "8b", 0.1976, 0.1975, 0.2796], ["O", "8b", 0.2398, 0.2621, 0.0848]], "relaxed_in": "r²SCAN+U (U = 2.3 eV on Co)", "starting_structure": "a calculated one from the Materials Project"}, "ground_state": {"method": "r²SCAN+U", "program": "our DFT code", "energy_above_hull_meV_per_atom": 26, "magnetic_order": "antiferromagnetic", "kind_of_order_is_decided_in_this_method": false}, "notes_on_the_results": {"notes": ["The remaining notes are on the crystal's structure and ground state.", "The crystal's relaxation began in space group P1 with 48 atoms in the primitive cell, and ended within 0.03 Å of the higher symmetry of space group Aea2.", "Against the structure on which the magnetic orders were first compared, the lowest one's relaxation strains the crystal by up to 1.3% and shifts atoms by up to 0.43 Å.", "The electrons with a U may settle in several states, and this is the lowest that a search found in this cell."]}, "run_times": {"this_property": ["Our DFT code, r²SCAN+U single point with density of states, 2 runs (96 atoms, 36 k-points, 192-point k-mesh for the density of states, spin-polarised): 80 to 94 min each on 32 vCPUs (Intel Xeon).", "Of these, the runs added for the analysis of the shells (methods run: r²SCAN+U) used 43 vCPU-hours.", "Of these, the runs added for the analysis of the band edges (methods run: r²SCAN+U) used 50 vCPU-hours.", "A calculation may also rest on runs that weren't added for it."]}}